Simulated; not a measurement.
{"series": "A free film of polar orthorhombic (Pca2₁) ZrO2 with (001) faces, 6 layers of cations thick, at its crystal's own lattice, with n × (O added as a peroxide) on each face of the cell", "what_changes": "the number n", "about": "These values are gathered from the members' own records, and the series may have further members that aren't given here. A pair of members is compared in the methods that have both. The methods disagree on it if two put it in opposite orders, each by more than any stated margin, and it's otherwise too close to tell if one is within that margin. Signs are counted likewise. A percentage is null where the mean size is within the margin. Agreement between methods doesn't show that they're right.", "quantities": [{"quantity": "the film's energy over the compound's usual crystal, against free O2 at 0 K, in meV per cation", "methods_and_checks": ["Single points, in VASP unless another code is named, on r²SCAN+rVV10 structures that the learned potential PET-MAD searched, at 0 K with static nuclei. One-shot HSE06 is HSE06's energy and levels on r²SCAN+rVV10's orbitals, without self-consistency. It hasn't been checked against measurements. A search with twice the effort, from another seed, found a lower form, by over 0.02 J/m², in 3 of 34 films with an ending or moved ions that keep their phase. The largest gain was 0.09 J/m², or 8% of their mean surface energy. The records give the forms so found, but a film with no such start may have missed as much."], "members": [{"member": "n = 1", "note": "It has left its phase, as it was cut, and its middle fits the monoclinic (P2₁/c) crystal.", "r²SCAN+rVV10": 513.9, "r²SCAN": 466.2, "PBEsol": 427.5, "LDA": 454.7, "one-shot HSE06": 464.0, "HSE06": 461.8}, {"member": "n = 2", "note": "It has left its phase, as it was cut.", "r²SCAN+rVV10": 588.0, "r²SCAN": 554.1, "PBEsol": 484.5, "LDA": 466.1, "one-shot HSE06": 559.8, "HSE06": 555.5}], "agreement": {"margin": 3.0, "all methods": {"on_each_member's_sign": {"agree": 2, "disagree": 0}, "on_each_pair's_order": {"agree": 1, "disagree": 0}}, "r²SCAN against r²SCAN+rVV10": {"on_each_member's_sign": {"agree": 2, "disagree": 0}, "on_each_pair's_order": {"agree": 1, "disagree": 0}, "mean_difference": -40.8, "mean_absolute_difference_as_percent_of_the_mean_size": 7.4, "mean_absolute_difference_in_changes_between_members_as_percent_of_their_mean_size": 18.6}, "PBEsol against r²SCAN+rVV10": {"on_each_member's_sign": {"agree": 2, "disagree": 0}, "on_each_pair's_order": {"agree": 1, "disagree": 0}, "mean_difference": -94.9, "mean_absolute_difference_as_percent_of_the_mean_size": 17.2, "mean_absolute_difference_in_changes_between_members_as_percent_of_their_mean_size": 23.1}, "LDA against r²SCAN+rVV10": {"on_each_member's_sign": {"agree": 2, "disagree": 0}, "on_each_pair's_order": {"agree": 1, "disagree": 0}, "mean_difference": -90.5, "mean_absolute_difference_as_percent_of_the_mean_size": 16.4, "mean_absolute_difference_in_changes_between_members_as_percent_of_their_mean_size": 84.6}, "one-shot HSE06 against r²SCAN+rVV10": {"on_each_member's_sign": {"agree": 2, "disagree": 0}, "on_each_pair's_order": {"agree": 1, "disagree": 0}, "mean_difference": -39.1, "mean_absolute_difference_as_percent_of_the_mean_size": 7.1, "mean_absolute_difference_in_changes_between_members_as_percent_of_their_mean_size": 29.3}, "HSE06 against r²SCAN+rVV10": {"on_each_member's_sign": {"agree": 2, "disagree": 0}, "on_each_pair's_order": {"agree": 1, "disagree": 0}, "mean_difference": -42.3, "mean_absolute_difference_as_percent_of_the_mean_size": 7.7, "mean_absolute_difference_in_changes_between_members_as_percent_of_their_mean_size": 26.5}}}, {"quantity": "the film's gap, in eV", "methods_and_checks": ["Single points, in VASP unless another code is named, on r²SCAN+rVV10 structures that the learned potential PET-MAD searched, at 0 K with static nuclei. One-shot HSE06 is HSE06's energy and levels on r²SCAN+rVV10's orbitals, without self-consistency. The crystals' ionisation energies in HSE06, one-shot or self-consistent, against 9 from photoemission on oxides and GaN: 7% off on average (our mark is 10%), and 3 are too large in size; the changes between them are 71% off (mark 50%), and 24 of 27 go the right way. This missed our marks. A search with twice the effort, from another seed, found a lower form, by over 0.02 J/m², in 3 of 34 films with an ending or moved ions that keep their phase. The largest gain was 0.09 J/m², or 8% of their mean surface energy. The records give the forms so found, but a film with no such start may have missed as much. One-shot gaps are wider than self-consistent ones by 10% in TiO2, 32% in CeO2, and within 5% of them in our other compounds that had both."], "members": [{"member": "n = 1", "note": "It has left its phase, as it was cut, and its middle fits the monoclinic (P2₁/c) crystal.", "r²SCAN+rVV10": 3.77, "one-shot HSE06": 5.12, "HSE06": 5.01}, {"member": "n = 2", "note": "It has left its phase, as it was cut.", "r²SCAN+rVV10": 3.28, "one-shot HSE06": 4.61, "HSE06": 4.45}], "agreement": {"margin": 0.05, "all methods": {"on_each_member's_sign": {"agree": 2, "disagree": 0}, "on_each_pair's_order": {"agree": 1, "disagree": 0}}, "one-shot HSE06 against r²SCAN+rVV10": {"on_each_member's_sign": {"agree": 2, "disagree": 0}, "on_each_pair's_order": {"agree": 1, "disagree": 0}, "mean_difference": 1.34, "mean_absolute_difference_as_percent_of_the_mean_size": 38.0, "mean_absolute_difference_in_changes_between_members_as_percent_of_their_mean_size": 4.1}, "HSE06 against r²SCAN+rVV10": {"on_each_member's_sign": {"agree": 2, "disagree": 0}, "on_each_pair's_order": {"agree": 1, "disagree": 0}, "mean_difference": 1.21, "mean_absolute_difference_as_percent_of_the_mean_size": 34.2, "mean_absolute_difference_in_changes_between_members_as_percent_of_their_mean_size": 14.3}}}, {"quantity": "the vacuum's level beside the polarisation's negative face, over that beside its positive one, in eV", "methods_and_checks": ["Single points, in VASP unless another code is named, on r²SCAN+rVV10 structures that the learned potential PET-MAD searched, at 0 K with static nuclei. One-shot HSE06 is HSE06's energy and levels on r²SCAN+rVV10's orbitals, without self-consistency. It hasn't been checked against measurements. A search with twice the effort, from another seed, found a lower form, by over 0.02 J/m², in 3 of 34 films with an ending or moved ions that keep their phase. The largest gain was 0.09 J/m², or 8% of their mean surface energy. The records give the forms so found, but a film with no such start may have missed as much."], "members": [{"member": "n = 1", "note": "It has left its phase, as it was cut, and its middle fits the monoclinic (P2₁/c) crystal.", "r²SCAN+rVV10": 0.0, "r²SCAN": 0.0, "PBEsol": 0.0, "LDA": 0.0}, {"member": "n = 2", "note": "It has left its phase, as it was cut.", "r²SCAN+rVV10": 0.01, "r²SCAN": 0.01, "PBEsol": 0.01, "LDA": 0.01}], "agreement": {"margin": 0.05, "all methods": {"on_each_member's_sign": {"agree": 0, "disagree": 0, "too_close_to_tell": 2}, "on_each_pair's_order": {"agree": 0, "disagree": 0, "too_close_to_tell": 1}}, "r²SCAN against r²SCAN+rVV10": {"on_each_member's_sign": {"agree": 0, "disagree": 0, "too_close_to_tell": 2}, "on_each_pair's_order": {"agree": 0, "disagree": 0, "too_close_to_tell": 1}, "mean_difference": 0.0, "mean_absolute_difference_as_percent_of_the_mean_size": null, "mean_absolute_difference_in_changes_between_members_as_percent_of_their_mean_size": null}, "PBEsol against r²SCAN+rVV10": {"on_each_member's_sign": {"agree": 0, "disagree": 0, "too_close_to_tell": 2}, "on_each_pair's_order": {"agree": 0, "disagree": 0, "too_close_to_tell": 1}, "mean_difference": 0.0, "mean_absolute_difference_as_percent_of_the_mean_size": null, "mean_absolute_difference_in_changes_between_members_as_percent_of_their_mean_size": null}, "LDA against r²SCAN+rVV10": {"on_each_member's_sign": {"agree": 0, "disagree": 0, "too_close_to_tell": 2}, "on_each_pair's_order": {"agree": 0, "disagree": 0, "too_close_to_tell": 1}, "mean_difference": 0.0, "mean_absolute_difference_as_percent_of_the_mean_size": null, "mean_absolute_difference_in_changes_between_members_as_percent_of_their_mean_size": null}}}]}